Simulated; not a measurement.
{"series": "Core levels of the products of the adsorption of the halogens on bare Ir(111)", "what_changes": "the halogen", "about": "These values are gathered from the members' own records, and the series may have further members that aren't given here. A pair of members is compared in the methods that have both. The methods disagree on it if two put it in opposite orders, each by more than any stated margin, and it's otherwise too close to tell if one is within that margin. Signs are counted likewise. A percentage is null where the mean size is within the margin. Agreement between methods doesn't show that they're right.", "quantities": [{"quantity": "shift of the named atom's line from the free molecule's, in eV", "methods_and_checks": ["Plane-wave PAW DFT in VASP 6.6.1, as the difference of total energies with and without a core hole, corrected on a surface for the hole's periodic images. Each functional takes the same structure, which r²SCAN+rVV10 in our DFT code relaxed, mostly from a learned potential's proposal. Each element's binding energies are tied to one measured line, so the functionals' agreement on their size shows little, and it's their changes between members that test them. The runs have a frozen core, and on our test molecules r²SCAN's 2p shifts of Al, Si, P and S were on average 6 to 7% larger than all-electron PySCF's, by up to 0.6 eV, and some metals' were off by as large a share or more. A small shift whose initial- and final-state parts nearly cancel can be off by a larger one. A member with unlike atoms of an element gives the sort that its note names. Unless the quantity names an element, that atom can be of another element from one member to the next, as the one that binds comes first. Outside metals each face has its own zero, its vacuum level, so a change of binding energy between faces includes that of their potentials, and spectra wouldn't show it as it stands. Members can differ in their site and coverage, and their own records have the known errors."], "members": [{"member": "F2", "note": "1s of F, bonded to Ir of the surface; counted from free F2's F bonded to F; its sort is unchecked against measurements", "r²SCAN": -9.46, "RPBE": -9.45, "PBEsol": -9.26}, {"member": "Cl2", "note": "2p3/2 of Cl, bonded to 3 Ir of the surface; counted from free Cl2's Cl bonded to Cl", "r²SCAN": -3.57, "RPBE": -3.6, "PBEsol": -3.34}, {"member": "Br2", "note": "3d5/2 of Br, bonded to 3 Ir of the surface; counted from free Br2's Br bonded to Br", "r²SCAN": -2.66, "RPBE": -2.68, "PBEsol": -2.47}], "agreement": {"margin": 0.1, "all methods": {"on_each_member's_sign": {"agree": 3, "disagree": 0}, "on_each_pair's_order": {"agree": 3, "disagree": 0}}, "RPBE against r²SCAN": {"on_each_member's_sign": {"agree": 3, "disagree": 0}, "on_each_pair's_order": {"agree": 3, "disagree": 0}, "mean_difference": -0.0133, "mean_absolute_difference_as_percent_of_the_mean_size": 0.4, "mean_absolute_difference_in_changes_between_members_as_percent_of_their_mean_size": 0.6}, "PBEsol against r²SCAN": {"on_each_member's_sign": {"agree": 3, "disagree": 0}, "on_each_pair's_order": {"agree": 3, "disagree": 0}, "mean_difference": 0.207, "mean_absolute_difference_as_percent_of_the_mean_size": 4.0, "mean_absolute_difference_in_changes_between_members_as_percent_of_their_mean_size": 0.6}}}, {"quantity": "shift from the substrate's own line, of a surface atom that the species has changed, in eV", "methods_and_checks": ["Plane-wave PAW DFT in VASP 6.6.1, as the difference of total energies with and without a core hole, corrected on a surface for the hole's periodic images. Each functional takes the same structure, which r²SCAN+rVV10 in our DFT code relaxed, mostly from a learned potential's proposal. Each element's binding energies are tied to one measured line, so the functionals' agreement on their size shows little, and it's their changes between members that test them. The runs have a frozen core, and on our test molecules r²SCAN's 2p shifts of Al, Si, P and S were on average 6 to 7% larger than all-electron PySCF's, by up to 0.6 eV, and some metals' were off by as large a share or more. A small shift whose initial- and final-state parts nearly cancel can be off by a larger one. A member with unlike atoms of an element gives the sort that its note names. Unless the quantity names an element, that atom can be of another element from one member to the next, as the one that binds comes first. Outside metals each face has its own zero, its vacuum level, so a change of binding energy between faces includes that of their potentials, and spectra wouldn't show it as it stands. Members can differ in their site and coverage, and their own records have the known errors."], "members": [{"member": "F2", "note": "4f7/2 of surface Ir bonded to 9 Ir, and to F of the species; its sort is unchecked against measurements", "r²SCAN": 0.13, "RPBE": 0.13, "PBEsol": 0.14}, {"member": "Cl2", "note": "4f7/2 of surface Ir bonded to 9 Ir, and to Cl of the species", "r²SCAN": -0.35, "RPBE": -0.35, "PBEsol": -0.33}, {"member": "Br2", "note": "4f7/2 of surface Ir bonded to 9 Ir, and to Br of the species", "r²SCAN": -0.36, "RPBE": -0.35, "PBEsol": -0.34}], "agreement": {"margin": 0.1, "all methods": {"on_each_member's_sign": {"agree": 3, "disagree": 0}, "on_each_pair's_order": {"agree": 2, "disagree": 0, "too_close_to_tell": 1}}, "RPBE against r²SCAN": {"on_each_member's_sign": {"agree": 3, "disagree": 0}, "on_each_pair's_order": {"agree": 2, "disagree": 0, "too_close_to_tell": 1}, "mean_difference": 0.00333, "mean_absolute_difference_as_percent_of_the_mean_size": 1.2, "mean_absolute_difference_in_changes_between_members_as_percent_of_their_mean_size": 2.0}, "PBEsol against r²SCAN": {"on_each_member's_sign": {"agree": 3, "disagree": 0}, "on_each_pair's_order": {"agree": 2, "disagree": 0, "too_close_to_tell": 1}, "mean_difference": 0.0167, "mean_absolute_difference_as_percent_of_the_mean_size": 6.0, "mean_absolute_difference_in_changes_between_members_as_percent_of_their_mean_size": 2.0}}}]}